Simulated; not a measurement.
{"material": "amorphous La₀.₈Dy₀.₂O₁.₅ on GaN", "family": "amorphous insulators on GaN and silicon carbide", "design": {"channel": "GaN", "host": "La", "guest": "Dy", "share": 0.2, "nitrogen": 0}, "what": "one cell of amorphous La₀.₈Dy₀.₂O₁.₅", "formula": "Dy7La29O54", "method": "Quenched from the melt with the learned potential PET-MAD, which also gave the vibrations, and relaxed with its cell in r²SCAN (our DFT code). The gap with vibrations is from one snapshot, so its difference from the gap at rest is noisy. A gap is at Γ. It passes over one filled level for every 20 anions, and up to as many empty ones that are spread over fewer than ten atoms. The optical permittivity is from r²SCAN in VASP.", "check_against_measurements": {"summary": "Barriers for holes were compared with 18 photoemission values from three groups, mostly of simple oxides on GaN. A change of insulator within one group's values was 0.63 eV off, against 1.03 eV for predicting no change, but among the metal oxides alone it was hardly better than predicting no change. Barriers for electrons failed the same check (1.6 eV off, no better than no change), and oxynitrides, the interface's own dipole and the other properties are unchecked.", "properties": {"barrier for holes": {"bar": "missed, with an error in a change of 0.63 eV, where 0.5 was allowed and predicting no change gives 1.03", "least_change_taken_as_resolved": "0.65 eV"}}, "failed": {"barrier for electrons": "an error in a change of 1.63 eV, against a bar of 0.50 and 1.60 for predicting no change"}}, "known_limit": "Against 12 measured cases on GaN and SiC, ten of this method's conduction edges were within about 0.8 eV, as often high as low. MgO's was about 3 eV too low, and that of an oxide of Al and Ti 1.5 eV too high. So a change in the barrier for electrons between insulators was no better than predicting none. Where our DFT code holds a lanthanide's 4f shell in the core, it uses pslibrary's PAW files with an added f projector. That projector was set by agreement with VASP, so a repeat in VASP isn't wholly independent.", "caveats": ["The learned potential treated Dy as Y. DFT has Dy with its 4f shell in the core, so the edges leave out any 4f levels.", "By our own rule, a cell is partly crystallised if its cations' strongest Bragg peak is over half a perfect crystal's. Glassy ones have 0.15 to 0.4 of it, and some lie between.", "The hybrid's gaps of these glasses can miss those of real films by about 2 eV either way. Silica's is 9.9 eV against a measured 8.9 (Afanas'ev and Stesmans, 2000), and MgO's barriers on GaN are 2.3 eV for holes and 0.1 for electrons, against a measured 1.2 and 2.8 (Supardan and colleagues, 2019)."], "quench_ps": 13.8, "partly_crystallised": true, "density_g_cm3": 6.447, "optical_permittivity_zz": 4.132, "gap_ev": {"r2scan": 3.487, "hse06": 4.441, "dielectric_dependent_pbe0": 5.108, "dielectric_dependent_pbe0_with_vibrations": 4.851}, "cations": {"Dy": {"anions_around": 5.714, "median_bond_angstrom": 2.252}, "La": {"anions_around": 6.31, "median_bond_angstrom": 2.462}}, "largest_force_left_ev_angstrom": 0.053, "structure_from_learned_potential": {"lattice_angstrom": [[11.531, 0.0, 0.0], [0.0, 11.531, 0.0], [0.0, 0.0, 11.531]], "sites_fractional": [["La", 0.0349, 0.8903, 0.1973], ["La", 0.3201, 0.0422, 0.0604], ["La", 0.3949, 0.7498, 0.0237], ["La", 0.927, 0.0601, 0.8997], ["O", 0.9058, 0.39, 0.5021], ["Dy", 0.0962, 0.3086, 0.2496], ["La", 0.5676, 0.9221, 0.8398], ["La", 0.1664, 0.5621, 0.7877], ["O", 0.6746, 0.7535, 0.2498], ["Dy", 0.5989, 0.4976, 0.5185], ["O", 0.3077, 0.003, 0.5349], ["O", 0.063, 0.1016, 0.5542], ["La", 0.3874, 0.3564, 0.6838], ["La", 0.8801, 0.0238, 0.6116], ["O", 0.5213, 0.913, 0.3767], ["O", 0.3291, 0.9425, 0.8764], ["O", 0.8984, 0.3281, 0.2456], ["La", 0.087, 0.7919, 0.5691], ["O", 0.3271, 0.0735, 0.2728], ["O", 0.4244, 0.4557, 0.4135], ["La", 0.7011, 0.3623, 0.136], ["O", 0.8873, 0.193, 0.739], ["Dy", 0.1767, 0.0789, 0.4037], ["O", 0.7709, 0.9791, 0.7963], ["O", 0.087, 0.4892, 0.2962], ["La", 0.4024, 0.2732, 0.316], ["La", 0.2285, 0.0376, 0.7181], ["O", 0.9776, 0.6945, 0.1944], ["La", 0.4143, 0.7228, 0.6384], ["La", 0.8005, 0.733, 0.0909], ["O", 0.6957, 0.1725, 0.2365], ["Dy", 0.9014, 0.5564, 0.6291], ["O", 0.7613, 0.6016, 0.5061], ["La", 0.6828, 0.2307, 0.782], ["O", 0.6057, 0.3675, 0.9241], ["O", 0.6985, 0.7663, 0.9153], ["La", 0.1779, 0.2855, 0.9317], ["La", 0.5154, 0.0418, 0.539], ["O", 0.5662, 0.8608, 0.6382], ["La", 0.1391, 0.838, 0.8939], ["O", 0.53, 0.2208, 0.4496], ["O", 0.2339, 0.4566, 0.6172], ["O", 0.5035, 0.9316, 0.068], ["O", 0.3319, 0.6597, 0.2322], ["O", 0.7277, 0.0523, 0.4814], ["O", 0.3197, 0.4268, 0.8545], ["O", 0.2233, 0.6651, 0.9582], ["O", 0.0086, 0.6862, 0.7492], ["O", 0.2717, 0.7248, 0.4824], ["O", 0.4736, 0.7363, 0.8393], ["La", 0.5192, 0.5804, 0.262], ["Dy", 0.4296, 0.392, 0.0105], ["O", 0.0495, 0.1139, 0.2468], ["La", 0.8921, 0.5248, 0.3459], ["O", 0.0368, 0.9488, 0.7458], ["O", 0.8608, 0.8204, 0.6007], ["O", 0.2267, 0.7638, 0.7159], ["O", 0.0063, 0.4333, 0.7409], ["O", 0.2298, 0.3694, 0.1268], ["O", 0.1263, 0.8945, 0.3735], ["O", 0.4972, 0.5343, 0.6807], ["La", 0.8886, 0.4301, 0.9074], ["O", 0.3591, 0.2183, 0.9827], ["O", 0.9456, 0.8449, 0.9614], ["O", 0.0663, 0.469, 0.9709], ["O", 0.8341, 0.9609, 0.1593], ["O", 0.2234, 0.2334, 0.7297], ["O", 0.5057, 0.3778, 0.1814], ["O", 0.1253, 0.0857, 0.9496], ["O", 0.7883, 0.5297, 0.0589], ["La", 0.1458, 0.5802, 0.1245], ["La", 0.6289, 0.9687, 0.2207], ["O", 0.2161, 0.8642, 0.1124], ["O", 0.531, 0.6688, 0.4609], ["O", 0.8467, 0.2299, 0.0039], ["La", 0.6071, 0.5833, 0.8609], ["La", 0.2313, 0.5363, 0.4322], ["La", 0.0619, 0.3001, 0.5996], ["La", 0.3297, 0.8454, 0.3353], ["Dy", 0.873, 0.148, 0.1772], ["O", 0.685, 0.4412, 0.3365], ["O", 0.198, 0.2782, 0.4055], ["O", 0.4991, 0.5793, 0.0449], ["O", 0.033, 0.6141, 0.5007], ["Dy", 0.8512, 0.7862, 0.7965], ["O", 0.5317, 0.1132, 0.7377], ["O", 0.7962, 0.5787, 0.7888], ["La", 0.6878, 0.7906, 0.4721], ["La", 0.7331, 0.2561, 0.4358], ["O", 0.6585, 0.3388, 0.6209]]}, "structure_after_r2scan": {"lattice_angstrom": [[11.085, 0.016, 0.316], [0.016, 11.941, -0.119], [0.316, -0.119, 11.745]], "sites_fractional": [["La", 0.0409, 0.8693, 0.2096], ["La", 0.3004, 0.0544, 0.0758], ["La", 0.411, 0.7556, 0.0367], ["La", 0.921, 0.0598, 0.9276], ["O", 0.9051, 0.3942, 0.511], ["Dy", 0.0989, 0.3008, 0.2459], ["La", 0.5426, 0.9637, 0.8357], ["La", 0.1704, 0.5539, 0.7889], ["O", 0.5995, 0.7575, 0.1687], ["Dy", 0.5825, 0.5308, 0.5065], ["O", 0.318, 0.976, 0.5272], ["O", 0.0744, 0.1057, 0.5549], ["La", 0.3953, 0.3523, 0.6555], ["La", 0.8874, 0.0449, 0.6377], ["O", 0.5665, 0.9265, 0.3822], ["O", 0.3297, 0.9421, 0.8284], ["O", 0.8982, 0.3089, 0.2741], ["La", 0.0795, 0.7844, 0.5736], ["O", 0.3574, 0.0759, 0.2707], ["O", 0.4292, 0.4634, 0.3997], ["La", 0.7217, 0.3495, 0.1405], ["O", 0.8869, 0.2056, 0.7841], ["Dy", 0.1928, 0.0688, 0.3989], ["O", 0.7658, 0.9824, 0.8175], ["O", 0.0934, 0.4797, 0.2867], ["La", 0.4085, 0.2737, 0.32], ["La", 0.224, 0.0466, 0.7042], ["O", 0.9641, 0.6879, 0.2051], ["La", 0.4104, 0.7499, 0.6613], ["La", 0.7985, 0.7146, 0.075], ["O", 0.6819, 0.1666, 0.2717], ["Dy", 0.8889, 0.5424, 0.6352], ["O", 0.7576, 0.6197, 0.5171], ["La", 0.6797, 0.2604, 0.7479], ["O", 0.6309, 0.3449, 0.9352], ["O", 0.7378, 0.704, 0.8918], ["La", 0.1889, 0.2796, 0.9159], ["La", 0.5247, 0.0608, 0.5375], ["O", 0.572, 0.8852, 0.6381], ["La", 0.1513, 0.8388, 0.8961], ["O", 0.4268, 0.2216, 0.4994], ["O", 0.2299, 0.4534, 0.6029], ["O", 0.4889, 0.952, 0.0438], ["O", 0.3265, 0.6555, 0.244], ["O", 0.7338, 0.1392, 0.5565], ["O", 0.3386, 0.4153, 0.8504], ["O", 0.2219, 0.665, 0.959], ["O", 0.9797, 0.6753, 0.7337], ["O", 0.2708, 0.7198, 0.4977], ["O", 0.4883, 0.7519, 0.8525], ["La", 0.5203, 0.5693, 0.2339], ["Dy", 0.4431, 0.3676, 0.0051], ["O", 0.0708, 0.1009, 0.2452], ["La", 0.9021, 0.5423, 0.3454], ["O", 0.0359, 0.9431, 0.7506], ["O", 0.8631, 0.8548, 0.595], ["O", 0.2121, 0.7415, 0.7256], ["O", 0.0121, 0.4333, 0.7368], ["O", 0.2404, 0.3558, 0.1188], ["O", 0.1388, 0.8902, 0.3728], ["O", 0.484, 0.5661, 0.6741], ["La", 0.8863, 0.4027, 0.8978], ["O", 0.3681, 0.2014, 0.9728], ["O", 0.9407, 0.8449, 0.9649], ["O", 0.074, 0.4566, 0.9628], ["O", 0.831, 0.9516, 0.1846], ["O", 0.2209, 0.2378, 0.7189], ["O", 0.5165, 0.3701, 0.1751], ["O", 0.1276, 0.0886, 0.9438], ["O", 0.7951, 0.5162, 0.0709], ["La", 0.1666, 0.5538, 0.1094], ["La", 0.6125, 0.9729, 0.2016], ["O", 0.2187, 0.8713, 0.0925], ["O", 0.521, 0.6995, 0.4529], ["O", 0.8632, 0.2061, 0.0546], ["La", 0.5911, 0.5719, 0.8493], ["La", 0.2321, 0.5442, 0.4254], ["La", 0.0785, 0.3077, 0.5878], ["La", 0.3647, 0.8254, 0.3676], ["Dy", 0.8753, 0.1289, 0.2172], ["O", 0.6916, 0.4664, 0.3348], ["O", 0.1948, 0.2693, 0.3923], ["O", 0.4753, 0.5607, 0.0336], ["O", 0.0252, 0.6151, 0.4907], ["Dy", 0.8582, 0.8105, 0.7956], ["O", 0.5209, 0.1342, 0.7292], ["O", 0.7615, 0.4714, 0.7666], ["La", 0.6938, 0.805, 0.4878], ["La", 0.7447, 0.2931, 0.4377], ["O", 0.6159, 0.365, 0.5909]]}, "run_times": ["r²SCAN and HSE06 on the channel's crystal in our DFT code (4 atoms): 11 s on 16 vCPUs (Intel Xeon).", "melt, quench and vibrations of the glass with PET-MAD, 6 runs (90 atoms): 1,246 to 1,771 s each on 4 vCPUs (AMD EPYC).", "r²SCAN relaxation of the glass in our DFT code, 6 runs (90 atoms): 284 to 1,079 s each on 16 vCPUs (Intel Xeon).", "levels of the glass in our DFT code, once with HSE06 and twice with dielectric-dependent PBE0, 6 runs (90 atoms): 351 to 621 s each on 16 vCPUs (Intel Xeon).", "melt and quench of the insulator on the channel with PET-MAD, 10 runs (277 atoms): 611 to 4,599 s each on 16 vCPUs (AMD EPYC, Intel Xeon).", "r²SCAN relaxation of the stack in our DFT code, 10 runs (367 atoms): 597 to 1,580 s each on 16 vCPUs (Intel Xeon)."]}